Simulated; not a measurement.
{"formula": "Cu3Sn", "space_group": "Fm-3m", "property": "core-level shift in X-ray photoemission", "of": {"line": "Cu 2p", "reference": "copper, in space group 225"}, "method": {"name": "r²SCAN without spin–orbit coupling, with a core electron lifted to the Fermi level on one atom in a supercell of 32 atoms, and the valence electrons relaxed (ΔSCF). Our own script subtracts the reference crystal's result", "program": "VASP 6.6.1", "known_error": "In our tests on 43 lines of metals it missed the measured shifts by 0.3 eV on average, and Pd's and Pt's in intermetallics were about 0.6 too high."}, "notes": ["The sites of Cu are numbered as the structure lists them, and a value without a site is the mean over its atoms.", "A positive shift is a higher binding energy than the reference's. The initial-state part is from the level's depth in the ground state, and the screening part is positive where the hole is screened less well than in the reference. Satellites, vibrations and surfaces are left out.", "The level's depth is from the crystal's own cell, and the screening part from two runs of the supercell with the same settings, with the hole and without. There the hole's atom is a species of its own, and the others may have softer PAW files.", "The reference was calculated at its measured structure.", "The remaining notes are on the crystal's structure and ground state.", "r²SCAN puts grey tin, the reference for Sn, about 0.1 eV per atom too far below white tin, the metal (against the real difference in Mehl et al., arXiv:2010.07168). So a metal's formation energy can be about 0.1 eV too high for each Sn atom, as our fit to measured intermetallics also finds, with a wide scatter. That changes its energy above the hull only where elemental Sn is a competing phase."], "caution": "The crystal's structure or ground state is in some doubt; see the notes after the results.", "structure": {"cell": {"a": 6.082}, "sites": [["Cu", "4a", 0, 0, 0], ["Cu", "8c", 0.25, 0.25, 0.25], ["Sn", "4b", 0.5, 0.5, 0.5]], "relaxed_in": "r²SCAN", "starting_structure": "a calculated one from the Materials Project"}, "values": {"binding_energy_from_the_fermi_level_eV": 933.4, "binding_energy_shift_eV": 0.7, "initial_state_part_eV": 0.45, "screening_part_eV": 0.24, "binding_energy_from_the_fermi_level_by_site_eV": {"Cu1": 933.09, "Cu2": 933.55}, "binding_energy_shift_by_site_eV": {"Cu1": 0.39, "Cu2": 0.85}, "initial_state_part_by_site_eV": {"Cu1": 0.09, "Cu2": 0.64}, "screening_part_by_site_eV": {"Cu1": 0.3, "Cu2": 0.21}, "counted_from": "the Fermi level", "reference_counted_from": "the Fermi level"}, "ground_state": {"method": "r²SCAN", "program": "our DFT code", "energy_above_hull_meV_per_atom": 89, "magnetic_order": "none"}, "notes_on_the_results": {"notes": ["The remaining notes are on the crystal's structure and ground state.", "Another structure of this formula, one from the Materials Project in space group P6_3/mmc, lies 62 meV per atom below the crystal."]}, "run_times": {"this_property": ["VASP, r²SCAN ground state with its core levels, 2 runs: 18 s (1 atom, 26×26×26 k-mesh) and 46 s (4 atoms, 16×16×16 k-mesh) on 16 vCPUs.", "VASP, r²SCAN ΔSCF core-level binding energy from a ground state and a core-hole run, 3 runs (4×4×4 k-mesh): from 2.9 min (32 atoms) to 3.9 min (27 atoms) on 16 vCPUs (AMD EPYC), summing to 10 min.", "Together these used 3.0 vCPU-hours.", "Its runs, timed or not, include those on its reference."]}}